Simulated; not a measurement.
{"formula": "Na6U2Mo4O21", "space_group": "P-1", "property": "orbital make-up of the electronic states", "method": {"name": "r²SCAN, with Löwdin's projections of the states", "program": "our DFT code", "known_error": "In our tests on 61 crystals, our DFT code and VASP agreed within 0.05 eV on a centre and 1 point on a share nine times in ten, but another choice of orbitals often changes a share by 10 to 60% of itself, and typically moves a centre by 0.1 eV, or by 0.3 for an early metal's d and 0.7 for a metal's p."}, "notes": ["Our DFT code projects the states on free atoms' orbitals, made orthogonal by Löwdin's method, and our own script averages over energy, so counts and shares are approximate.", "A shell's centre is the mean energy of the middle 80% of its filled states, over all its element's atoms, and its marks are the means around their 10% and 90% points. Its count includes its share of the bonds, so a formally empty shell has one too.", "What a shell has below the lowest energy that is counted, as in the 2s bands of N, O and F, is left out, so its count can be short.", "Energies are from the valence-band top, and states are counted down to −12 eV. A shell may have gaps between its marks, so its centre is a mean and needn't be a level. Weight in a distant band can pull a mark far out, and the centre too.", "In reality the 5f states of U are much changed by spin–orbit coupling and by correlation, which are left out, so their figures are only a rough guide.", "The shares of the highest filled and the lowest empty state are means over any states that are degenerate with them. Those within 0.3 eV can differ, since a flatter band nearby can outweigh that state.", "The rest of the states lies in shells that aren't named, such as most elements' outer s, or in no orbital, as between the atoms. Most metals' empty p shells aren't projected on, so their neighbours' counts and shares take in part of that weight.", "The d shell of U is wide enough to take in part of the neighbours' states, so its weight in the filled states can be too high.", "The remaining notes are on the crystal's structure and ground state.", "Where empty 5f levels set the gap, that in r²SCAN can be far narrower than a hybrid functional's, and we haven't tested it against measurement.", "With spin–orbit coupling a gap in r²SCAN is usually too narrow, so it needn't be nearer the real one than the gap without."], "caution": "The crystal's structure or ground state is in some doubt; see the notes after the results.", "structure": {"cell": {"a": 7.621, "b": 8.133, "c": 8.692, "alpha": 72.58, "beta": 79.51, "gamma": 65.31}, "sites": [["Na", "2i", 0.0473, 0.7589, 0.5096], ["Na", "2i", 0.2703, 0.0928, 0.1534], ["Na", "2i", 0.456, 0.3965, 0.8501], ["U", "2i", 0.2159, 0.9205, 0.8144], ["Mo", "2i", 0.0649, 0.5797, 0.1444], ["Mo", "2i", 0.44, 0.2522, 0.5169], ["O", "1a", 0, 0, 0], ["O", "2i", 0.0026, 0.2639, 0.7327], ["O", "2i", 0.0408, 0.9103, 0.7013], ["O", "2i", 0.1488, 0.3559, 0.2732], ["O", "2i", 0.1514, 0.3627, 0.9455], ["O", "2i", 0.2576, 0.6293, 0.0043], ["O", "2i", 0.2723, 0.4603, 0.5539], ["O", "2i", 0.3257, 0.0842, 0.572], ["O", "2i", 0.3855, 0.8169, 0.3461], ["O", "2i", 0.3989, 0.9256, 0.9231], ["O", "2i", 0.4518, 0.6978, 0.6871]], "relaxed_in": "r²SCAN", "starting_structure": "a measured one from the Crystallography Open Database"}, "values": {"filled_shells": {"U 6d": {"electrons_per_atom": 1.7, "centre_eV": -3.35, "lower_mark_eV": -4.5, "upper_mark_eV": -2.0}, "U 5f": {"electrons_per_atom": 2.5, "centre_eV": -1.78, "lower_mark_eV": -3.1, "upper_mark_eV": -0.3}, "Mo 4d": {"electrons_per_atom": 3.4, "centre_eV": -3.84, "lower_mark_eV": -4.5, "upper_mark_eV": -2.7}, "O 2p": {"electrons_per_atom": 4.7, "centre_eV": -2.13, "lower_mark_eV": -4.1, "upper_mark_eV": -0.6}}, "shares_within_0.3_eV_of_the_valence_band_top_percent": {"O 2p": 83, "U 5f": 11, "the rest": 5}, "shares_within_0.3_eV_of_the_conduction_band_bottom_percent": {"U 5f": 94, "O 2p": 3, "Mo 4d": 2, "the rest": 1}, "shares_of_the_highest_filled_state_percent": {"O 2p": 71, "U 5f": 22, "the rest": 6}, "shares_of_the_lowest_empty_state_percent": {"U 5f": 96, "Mo 4d": 1, "O 2p": 1, "the rest": 1}}, "ground_state": {"method": "r²SCAN", "program": "our DFT code", "energy_above_hull_meV_per_atom": 0, "magnetic_order": "none"}, "notes_on_the_results": {"notes": ["The remaining notes are on the crystal's structure and ground state.", "The ground state's band edges weren't searched for again with spin–orbit coupling, so its gap with that may be too wide."]}, "run_times": {"this_property": ["Our DFT code, r²SCAN single point with density of states (33 atoms, 48 k-points, 448-point k-mesh for the density of states): 3.3 min on 16 vCPUs (Intel Xeon)."]}}